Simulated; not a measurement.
{"formula": "CaGa2O4", "space_group": "Pna2_1", "property": "point defect", "of": {"defect": "interstitial Ga"}, "method": {"name": "r²SCAN supercell at one k-point, searched from several starting structures in PBEsol, corrected for its size, and set against HSE06's band edges", "program": "VASP 6.6.1, with our DFT code for the band edges and the permittivity, and pydefect 0.10.1 for the correction", "known_error": "This sort of defect wasn't checked systematically, but donors' levels deeper than 0.1 eV were 0.4 eV from measured ones on average, and anion vacancies' 0.6 eV; formation energies were 0.5 eV off for Schottky and Frenkel pairs, nearly all in halides, and a like calculation of neutral oxygen vacancies was 0.8 eV off."}, "notes": ["Charges from +3 to +1 were calculated, in a supercell of 112 atoms whose images lie 12.0 Å apart. There, at one mean-value k-point, away from Γ, VASP relaxed nine defect structures with PBEsol, and then, with r²SCAN, the best at each charge that the defect held. A relaxation stops, often at its first step in the second functional, once it is predicted to gain under 4 meV more in the first or 8 meV in the second, and that gain is counted. One that runs out of steps may have up to 50 meV left. The size correction (after Kumagai and Oba) uses a static permittivity of 10.7 to 12.6 by axis.", "The remaining notes are on the crystal's structure and ground state.", "The gap in r²SCAN is typically 20 to 30% too narrow, by our tests."], "caution": "Some of these results are doubtful; see the notes after them.", "structure": {"cell": {"a": 10.329, "b": 7.727, "c": 9.133}, "sites": [["Ca", "4a", 0.1144, 0.0027, 0], ["Ca", "4a", 0.1796, 0.4933, 0.0482], ["Ga", "4a", 0.094, 0.6853, 0.6717], ["Ga", "4a", 0.1166, 0.2838, 0.6729], ["Ga", "4a", 0.129, 0.6917, 0.3448], ["Ga", "4a", 0.1517, 0.2399, 0.3458], ["O", "4a", 0.0314, 0.4764, 0.6081], ["O", "4a", 0.0423, 0.2404, 0.8529], ["O", "4a", 0.047, 0.1729, 0.1944], ["O", "4a", 0.0921, 0.1338, 0.5157], ["O", "4a", 0.1798, 0.6578, 0.8443], ["O", "4a", 0.1974, 0.4706, 0.3193], ["O", "4a", 0.2058, 0.7455, 0.5223], ["O", "4a", 0.2037, 0.7946, 0.1789]], "relaxed_in": "r²SCAN", "starting_structure": "a measured one from the Crystallography Open Database"}, "values": {"host_band_gap_eV": 4.87, "stable_charges": null, "transition_levels": [{"charges": "+3/+2", "above_valence_band_eV": null, "below_conduction_band_eV": null}, {"charges": "+2/+1", "above_valence_band_eV": null, "below_conduction_band_eV": null}, {"charges": "+1/0", "above_valence_band_eV": 4.83, "below_conduction_band_eV": 0.04, "kind": "shallow donor"}], "formation_energy_with_fermi_level_at_valence_band_top_eV": {"+3": -7.13, "+2": null, "+1": -0.45, "0": 4.38}, "formation_energy_with_fermi_level_in_mid_gap_eV": null, "growth_for_these_energies": {"favours_the_defect": "most", "chemical_potentials_from_elements_at_0_K_eV": {"Ga": -0.09}, "in_equilibrium_with": ["solid Ca₃Ga₄O₉ from the Materials Project", "solid GaO from our own calculations"]}, "opposite_growth": {"chemical_potentials_from_elements_at_0_K_eV": {"Ga": -3.61}, "in_equilibrium_with": ["O₂ gas at 1000 K and 1 bar", "solid Ca₃Ga₄O₉ from the Materials Project"], "adds_to_formation_energy_eV": 3.52}, "unpaired_electrons": {"+3": 0, "+2": 1, "+1": 0}}, "ground_state": {"method": "r²SCAN", "program": "our DFT code", "energy_above_hull_meV_per_atom": 0, "magnetic_order": "none"}, "notes_on_the_results": {"notes": ["Aligned by the mean electrostatic potential, HSE06's valence-band top lies 0.78 eV below r²SCAN's, and its conduction-band bottom 0.34 eV above r²SCAN's, whose gap is 3.75 eV with the supercell's settings. Unless it is said below, a deep level stays put while those edges move, so its depth changes by that edge's shift.", "The charges' crossing (+3/+1) lies 3.34 eV above the valence-band top. The level (+1/0) is shallow: no supercell had that charge, and a hydrogen-like model with a calculated band mass of 0.37 free-electron masses binds it by roughly 0.038 eV.", "At a charge of +3, it has 5 O at 1.84 to 2.17 Å. At a charge of +1, it has 3 O at 2.01 to 2.37 Å. At a charge of +2 the defect has the localised electron. 39% of its orbital is on one Ga, with 34% in all on three O nearby. The Ga's 5 bonds to O, of 1.84 to 2.17 Å, lengthen by between 0.01 and 0.78 Å. The Ga moves 0.46 Å relative to those neighbours.", "From its element at 0 K, whatever else that would form, it costs 0.09 eV less.", "The following capture's numbers are only for information, and aren't settled, since the energy of one of its two charges isn't. At a charge of +2 the defect can capture a hole from the valence-band top, which frees 3.22 eV. The atoms then move, by 7.0 amu^½ Å in mass-weighted distance, and give 1.80 eV to phonons, so the emission peaks at 1.42 eV. Of that relaxation, 0.41 eV is the correction for the cell's size, mostly for the ions' polarisation beyond it. The motion and its forces are only those within the cell. By the forces that set off that motion, the phonons' mean energy is 48 meV, and so the Huang–Rhys factor is 38. That makes the band 0.69 eV wide at half its height in the cold, and 0.81 eV at 300 K. The two states' parabolas cross 0.28 eV up, which is the classical barrier to capture without light. Any error in HSE06's gap passes into these energies.", "No run was made at a charge of 0, so a deeper state there isn't ruled out. No run was made at a negative charge, since the search stops where PBEsol shows no level of the defect's own for more electrons, so such a state isn't ruled out.", "At a charge of +2 the electron is loosely trapped. In our tests such ones came out up to 1.1 eV deeper than in HSE06, so that charge's energy and levels aren't settled. That charge may be the lowest in mid-gap, so the energy there isn't settled.", "These numbers aren't settled, and are only for information. The charges that came out stable are +3, +2, +1 and 0. With the Fermi level at the valence-band top, the formation energy came out at −3.91 eV at a charge of +2. A localised carrier's energy is from an orbital of the distorted cell without it, and moves with its band edge from r²SCAN to HSE06. Counted from the valence-band top, the runs put the level (+3/+2) at 3.23 eV and the level (+2/+1) at 3.46 eV. In mid-gap the formation energy came out at 0.17 eV.", "O₂ is taken as no richer than at 1000 K and 1 bar, and all else is at 0 K. With the Fermi level less than 2.38 eV above the valence-band top its energy is below zero, so it would form until it had pushed the Fermi level back.", "The size correction reaches 1.6 eV, so the energy at a charge of +3 is less sure. Only its likeliest places were calculated, so a lower one may have been missed. Only the nearest neighbours are listed, so longer bonds may be left out. HSE06 often makes so wide a gap too narrow, by a few tenths of an eV or, in the widest, by over 2 eV, so levels may lie further from one edge or both than is given, and one just inside the true gap may be missed. The edges' error also passes into the formation energies of charged states, and of those with a shallow or localised carrier."]}, "run_times": {"this_property": ["Our DFT code, r²SCAN single point (56 atoms, 3×3×3 k-mesh): 32 s on 4 vCPUs (AMD EPYC 9R05).", "Our DFT code, HSE06 single point (56 atoms, 8 k-points): 94 s on 32 vCPUs (AMD EPYC).", "Our DFT code, r²SCAN single point with band energies (56 atoms, 36 k-points, bands at 4 k-points): 30 s on 16 vCPUs (Intel Xeon).", "Our DFT code, r²SCAN DFPT Γ-point phonons, permittivity and Born charges with their ground state (56 atoms, 3×3×3 k-mesh, further k-points of its own for the field's response): 15 min on 16 vCPUs (Intel Xeon).", "pydefect, finite-size charge corrections, 17 runs: 2 to 7 s each on 4 vCPUs, summing to 52 s.", "Its runs, timed or not, include those on the perfect crystal, and any on an element, but not those behind its hull of competing phases."]}}